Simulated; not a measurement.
{"material": "Rh on AlAs(110)", "family": "semiconductors under one contact", "design": {"semiconductor": "AlAs", "face": "(110)", "contact": "Rh"}, "name": "Rh on AlAs(110)", "semiconductor": "AlAs", "semiconductor_face": "(110)", "contact": "Rh", "contact_structure": "fcc", "contact_space_group": "Fm-3m", "spin": "none, so any magnetic order is left out", "terminating_element": null, "segregated_element": null, "method": "Periodic cells of alternating semiconductor and contact, each with two interfaces and its own orientation of the contact, which takes the strain. The learned potential PET-MAD chose each cell's endings and arrangement. Our DFT code then relaxed all but the semiconductor's middle in r²SCAN (PAW, 480 eV). A barrier joins r²SCAN's Fermi level to the bulk's HSE06 band edges through the electrostatic potential in that middle, with spin–orbit coupling in the valence edge. It and the interface energy are means of the cell's two interfaces. The interface energy is against the bulk semiconductor and the strained contact, whose strain energy is the learned potential's, at the chemical potentials given, which are in the middle of any range that is left free, and against the pure element for any added atoms. That with no reservoir has each cell at the potentials that favour it least, of those that the two crystals allow. A relaxation has settled once its forces are under 0.12 eV/Å and the next step promises under 0.03 eV, or once they are under 0.35 eV/Å and two steps have gained under 0.03 eV.", "check_against_measurements": {"summary": "The calculated electron barriers were compared with 84 published values, for cleanly laid metals and a few silicides on 16 semiconductors, and their difference between two semiconductors under one contact was 0.42 eV off (root mean square), or 0.38 eV without two partly finished cases. Diamond, SiC, GaN and ZnO were then set aside, as their barriers had been 0.6 to 1.2 eV off in separate checks of changing the contact, and on the other eleven it was 0.30 eV off, against 0.58 eV for predicting none, with barriers that were 0.16 eV too low on average, and nearly 0.4 eV on ZnS, ZnTe and CdTe. The difference between two contacts on one III–V crystal was worse than predicting none, and so was that between two nitrides or other such compounds on Si or Ge. On Ge, counting a later comparison, six of the seven contacts that were calculated under 0.35 eV measure 0.49 to 0.60. The ordered alloys, InAs, GaSb, AlSb, AlP, BP, BAs, BeTe, CdSe, the polar faces of CdS, compound contacts on any of these but Si and Ge, hole barriers, interface energies and the effect of changing the face are unchecked.", "properties": {"electron barrier": {"bar": "missed, with an error in a change of 0.42 eV, against a bar of 0.40 and 1.50 for predicting no change, once two partly finished cases are counted", "least_change_taken_as_resolved": "0.45 eV"}}, "failed": {"a barrier's change between two contacts on one III–V crystal": "an error in a change of 0.22 eV, against a bar of 0.40 and 0.17 for predicting no change", "a barrier's change between two nitrides or other such compounds on Si or Ge": "an error in a change of 0.36 eV, against a bar of 0.40 and 0.26 for predicting no change"}}, "notes": ["arsenic's chemical potential is against its layers as r²SCAN relaxed them, which lie much further apart than in grey arsenic", "every interface is clean and at 0 K; the search lets the outer 3 to 4 Å of each crystal mix, which for a reactive metal can take up most or all of the contact, as that may be only 11 Å thick", "the search is short and can miss the lowest arrangement, and the barriers have no image lowering or band bending", "the k-mesh is shifted to leave out the zone's centre, so states at a band's very edge aren't sampled; a negative barrier means that the Fermi level lies in the band, and its size is rough", "VASP supplied the band edges' small steps from the k-mesh to the true extrema, and the spin–orbit shift"], "caution": "Some of these results are doubtful; see the notes after them.", "electron_barrier_eV": 0.92, "hole_barrier_eV": 1.07, "hse06_band_gap_eV": 1.99, "interface_energy_J_per_m2": -0.13, "interface_energy_with_no_reservoir_J_per_m2": 0.04, "values_are": "means over the cells", "cells_without_a_result": 0, "barrier_standard_error_eV": 0.07, "barrier_standard_error_is": "from the difference between a cell's two interfaces", "chemical_potentials_against_the_elements_eV": {"Al": -0.63, "As": -0.63, "Rh": 0.0}, "cells": [{"contact_face": "(110)", "contact_strains_percent": [-0.4, -0.4], "area_angstrom2": 91.1, "formula": "Al56As54Rh90", "electron_barrier_eV": 0.9, "hole_barrier_eV": 1.1, "interface_energy_J_per_m2": -0.23, "rough_electron_barriers_at_the_semiconductors_upper_and_lower_faces_from_the_field_in_its_middle_eV": [0.76, 1.04], "depth_of_the_deepest_atom_whose_bonding_differs_from_the_bulks_angstrom": 4.0, "k_mesh": [4, 2, 1], "largest_force_eV_per_angstrom": 0.068, "relaxation_settled": true, "thickest_mixed_layer_angstrom": 4.5, "contact_atoms": 90, "contact_atoms_over_3.6_angstrom_from_the_semiconductors": 37, "structure_from_the_learned_potential": {"lattice_angstrom": [[8.028, 0.0, 0.0], [0.0, 11.353, 0.0], [0.188, 5.326, 39.342]], "species": ["Rh", "Rh", "Rh", "Rh", "Rh", "Rh", "Rh", "Rh", "Rh", "Rh", "Rh", "Rh", "Rh", "Rh", "Rh", "Rh", "Rh", "Rh", "Al", "Al", "Al", "As", "Rh", "Rh", "Rh", "Rh", "Rh", "As", "Al", "Al", "Rh", "Rh", "Al", "Rh", "Rh", "Al", "Rh", "As", "Rh", "As", "As", "As", "Al", "As", "As", "Al", "As", "Al", "As", "Al", "Al", "Al", "Al", "As", "Al", "As", "As", "As", "Al", "As", "Al", "As", "Al", "As", "Al", "As", "Al", "As", "Al", "As", "Al", "As", "Al", "As", "Al", "As", "Al", "As", "Al", "As", "Al", "As", "Al", "As", "Al", "As", "Al", "As", "Al", "As", "Al", "As", "Al", "As", "Al", "As", "Al", "As", "Al", "As", "Al", "As", "Al", "As", "Al", "As", "Al", "As", "Al", "As", "Al", "As", "Al", "As", "As", "As", "As", "As", "Al", "Al", "Al", "Al", "As", "Al", "Rh", "Al", "Al", "Al", "As", "As", "As", "Rh", "Rh", "As", "Rh", "Rh", "As", "Rh", "As", "Rh", "Rh", "Rh", "Al", "As", "Al", "Al", "Rh", "Rh", "Rh", "Rh", "Rh", "Rh", "Rh", "Al", "Al", "Rh", "Rh", "Rh", "Rh", "Rh", "Rh", "Rh", "Rh", "Rh", "Rh", "Rh", "Rh", "Rh", "Rh", "Rh", "Rh", "Rh", "Rh", "Rh", "Rh", "Rh", "Rh", "Rh", "Rh", "Rh", "Rh", "Rh", "Rh", "Rh", "Rh", "Rh", "Rh", "Rh", "Rh", "Rh", "Rh", "Rh", "Rh", "Rh", "Rh", "Rh", "Rh", "Rh", "Rh", "Rh"], "cartesian_positions_angstrom": [[5.877, 11.187, -17.093], [0.511, 7.344, -17.069], [3.195, 7.336, -17.054], [5.901, 7.362, -17.026], [3.148, 3.64, -17.008], [3.16, 11.135, -16.962], [0.521, 3.639, -16.956], [0.513, 11.157, -16.958], [5.846, 3.538, -16.963], [4.596, 9.237, -15.793], [4.576, 5.501, -15.695], [1.78, 1.722, -15.639], [7.194, 5.434, -15.644], [7.224, 9.3, -15.617], [4.437, 1.641, -15.615], [7.179, 1.722, -15.599], [1.875, 9.167, -15.54], [1.836, 5.683, -15.383], [5.818, 11.237, -14.586], [3.155, 3.681, -14.509], [3.431, 7.482, -14.471], [0.431, 7.525, -14.392], [5.984, 7.4, -14.234], [5.706, 3.482, -14.144], [0.531, 11.161, -14.028], [0.521, 3.693, -14.024], [3.423, 10.591, -13.887], [2.373, 1.258, -13.385], [6.806, 5.372, -13.082], [7.242, 1.662, -13.054], [4.06, 5.56, -12.92], [6.231, 9.811, -12.751], [1.628, 5.605, -12.753], [4.953, 1.196, -12.368], [2.414, 8.262, -12.295], [5.06, 7.661, -12.017], [2.702, 3.185, -12.001], [0.497, 9.864, -11.992], [7.826, 7.311, -11.9], [5.156, 3.565, -11.744], [4.076, 9.992, -11.71], [0.325, 3.445, -11.582], [3.806, 5.503, -10.386], [1.9, 7.145, -10.131], [6.153, 1.25, -10.059], [7.971, 5.499, -10.136], [2.173, 1.572, -10.02], [0.241, 11.351, -10.022], [5.974, 6.956, -9.882], [4.075, 11.442, -9.758], [5.996, 2.846, -8.099], [1.962, 8.483, -8.034], [6.05, 8.522, -8.003], [4.009, 4.317, -8.125], [2.038, 2.889, -7.981], [8.024, 4.248, -8.017], [0.023, 9.946, -8.025], [3.994, 9.847, -7.946], [0.0, 0.0, -6.021], [6.021, 7.095, -6.021], [0.0, 5.676, -6.021], [6.021, 1.419, -6.021], [4.014, 0.0, -6.021], [2.007, 7.095, -6.021], [4.014, 5.676, -6.021], [2.007, 1.419, -6.021], [2.007, 2.838, -4.014], [0.0, 9.934, -4.014], [2.007, 8.514, -4.014], [0.0, 4.257, -4.014], [6.021, 2.838, -4.014], [4.014, 9.934, -4.014], [6.021, 8.514, -4.014], [4.014, 4.257, -4.014], [4.014, 5.676, -2.007], [2.007, 1.419, -2.007], [4.014, 0.0, -2.007], [2.007, 7.095, -2.007], [8.028, 5.676, -2.007], [6.021, 1.419, -2.007], [8.028, 0.0, -2.007], [6.021, 7.095, -2.007], [6.021, 8.514, 0.0], [4.014, 4.257, 0.0], [6.021, 2.838, 0.0], [4.014, 9.934, 0.0], [2.007, 8.514, 0.0], [0.0, 4.257, 0.0], [2.007, 2.838, 0.0], [0.0, 9.934, 0.0], [0.0, 0.0, 2.007], [6.021, 7.095, 2.007], [0.0, 5.676, 2.007], [6.021, 1.419, 2.007], [4.014, 0.0, 2.007], [2.007, 7.095, 2.007], [4.014, 5.676, 2.007], [2.007, 1.419, 2.007], [2.007, 2.838, 4.014], [0.0, 9.934, 4.014], [2.007, 8.514, 4.014], [0.0, 4.257, 4.014], [6.021, 2.838, 4.014], [4.014, 9.934, 4.014], [6.021, 8.514, 4.014], [4.014, 4.257, 4.014], [4.014, 5.676, 6.021], [2.007, 1.419, 6.021], [4.014, 0.0, 6.021], [2.007, 7.095, 6.021], [0.0, 5.676, 6.021], [6.021, 1.419, 6.021], [0.0, 0.0, 6.021], [6.021, 7.095, 6.021], [3.983, 4.203, 7.934], [7.887, 4.217, 8.001], [4.019, 9.891, 8.054], [7.898, 10.016, 8.094], [1.912, 8.558, 7.997], [1.9, 2.887, 8.082], [5.943, 2.733, 8.112], [6.009, 8.268, 8.19], [4.621, 6.204, 9.242], [7.458, 5.894, 9.713], [0.296, 8.168, 9.929], [4.058, 11.05, 10.246], [0.287, 10.921, 10.308], [2.626, 7.224, 10.356], [5.643, 1.622, 10.334], [1.657, 1.865, 10.412], [6.109, 8.06, 11.149], [5.642, 5.541, 11.377], [1.22, 5.508, 11.407], [3.436, 4.518, 11.608], [3.984, 9.043, 11.727], [7.646, 1.385, 11.737], [1.592, 9.219, 11.82], [2.33, 11.503, 11.921], [7.43, 3.896, 12.198], [5.135, 2.959, 12.391], [1.838, 2.969, 12.54], [7.349, 6.992, 12.91], [4.633, 7.059, 13.122], [7.216, 10.795, 13.125], [4.455, 10.961, 13.194], [1.85, 6.913, 13.27], [5.931, 9.005, 14.017], [3.479, 5.016, 13.955], [0.664, 9.054, 14.045], [0.547, 4.886, 14.118], [6.134, 1.334, 14.241], [3.363, 1.481, 14.235], [3.27, 8.881, 14.349], [0.758, 1.466, 14.329], [6.05, 5.061, 14.329], [4.704, 6.983, 15.585], [7.406, 7.029, 15.549], [4.725, 3.24, 15.57], [2.028, 10.876, 15.547], [2.037, 3.293, 15.619], [4.692, 10.814, 15.654], [7.407, 10.822, 15.644], [2.042, 6.952, 15.679], [7.37, 3.204, 15.7], [3.364, 1.354, 16.947], [3.376, 8.908, 16.964], [3.39, 5.138, 16.973], [0.706, 1.339, 16.988], [0.715, 8.917, 16.895], [0.682, 5.128, 16.927], [6.035, 1.339, 16.942], [6.05, 8.885, 16.899], [6.047, 5.165, 16.962], [2.032, 10.798, 18.254], [2.031, 7.014, 18.343], [2.027, 3.251, 18.298], [7.384, 10.789, 18.322], [7.399, 7.032, 18.286], [7.38, 3.238, 18.332], [4.712, 10.786, 18.331], [4.714, 7.028, 18.304], [4.716, 3.253, 18.272], [0.704, 8.911, 19.627], [0.698, 5.132, 19.657], [0.694, 1.336, 19.643], [6.051, 8.892, 19.635], [6.054, 5.159, 19.628], [6.048, 1.342, 19.638], [3.369, 8.914, 19.637], [3.367, 5.131, 19.668], [3.371, 1.345, 19.61], [7.41, 7.045, 21.013], [7.397, 3.246, 21.008], [7.386, 10.761, 20.978], [4.688, 7.036, 21.03], [4.707, 3.245, 20.948], [4.712, 10.795, 20.986], [2.042, 7.034, 20.985], [2.036, 3.228, 21.02], [2.032, 10.804, 20.993]]}, "structure_relaxed_in_r2scan": {"lattice_angstrom": [[8.028, 0.0, 0.0], [0.0, 11.353, 0.0], [0.124, 5.312, 39.359]], "species": ["Rh", "Rh", "Rh", "Rh", "Rh", "Rh", "Rh", "Rh", "Rh", "Rh", "Rh", "Rh", "Rh", "Rh", "Rh", "Rh", "Rh", "Rh", "Al", "Al", "Al", "As", "Rh", "Rh", "Rh", "Rh", "Rh", "As", "Al", "Al", "Rh", "Rh", "Al", "Rh", "Rh", "Al", "Rh", "As", "Rh", "As", "As", "As", "Al", "As", "As", "Al", "As", "Al", "As", "Al", "Al", "Al", "Al", "As", "Al", "As", "As", "As", "Al", "As", "Al", "As", "Al", "As", "Al", "As", "Al", "As", "Al", "As", "Al", "As", "Al", "As", "Al", "As", "Al", "As", "Al", "As", "Al", "As", "Al", "As", "Al", "As", "Al", "As", "Al", "As", "Al", "As", "Al", "As", "Al", "As", "Al", "As", "Al", "As", "Al", "As", "Al", "As", "Al", "As", "Al", "As", "Al", "As", "Al", "As", "Al", "As", "As", "As", "As", "As", "Al", "Al", "Al", "Al", "As", "Al", "Rh", "Al", "Al", "Al", "As", "As", "As", "Rh", "Rh", "As", "Rh", "Rh", "As", "Rh", "As", "Rh", "Rh", "Rh", "Al", "As", "Al", "Al", "Rh", "Rh", "Rh", "Rh", "Rh", "Rh", "Rh", "Al", "Al", "Rh", "Rh", "Rh", "Rh", "Rh", "Rh", "Rh", "Rh", "Rh", "Rh", "Rh", "Rh", "Rh", "Rh", "Rh", "Rh", "Rh", "Rh", "Rh", "Rh", "Rh", "Rh", "Rh", "Rh", "Rh", "Rh", "Rh", "Rh", "Rh", "Rh", "Rh", "Rh", "Rh", "Rh", "Rh", "Rh", "Rh", "Rh", "Rh", "Rh", "Rh", "Rh", "Rh", "Rh", "Rh"], "cartesian_positions_angstrom": [[5.933, 11.183, -17.079], [0.576, 7.348, -17.045], [3.266, 7.344, -17.038], [5.946, 7.377, -17.017], [3.204, 3.651, -16.994], [3.218, 11.14, -16.966], [0.592, 3.639, -16.954], [0.571, 11.156, -16.974], [5.914, 3.552, -16.98], [4.639, 9.253, -15.763], [4.633, 5.504, -15.686], [1.866, 1.699, -15.642], [7.254, 5.439, -15.623], [7.264, 9.304, -15.636], [4.52, 1.67, -15.677], [7.233, 1.744, -15.62], [1.93, 9.21, -15.551], [1.933, 5.641, -15.387], [5.877, 11.28, -14.594], [3.22, 3.637, -14.476], [3.459, 7.495, -14.469], [0.509, 7.501, -14.45], [6.025, 7.427, -14.228], [5.762, 3.489, -14.204], [0.506, 11.136, -14.022], [0.594, 3.678, -13.992], [3.424, 10.808, -14.005], [2.204, 1.359, -13.318], [6.825, 5.362, -13.095], [7.269, 1.674, -13.048], [4.075, 5.572, -12.965], [6.173, 9.815, -12.775], [1.636, 5.608, -12.773], [4.987, 1.228, -12.368], [2.339, 8.287, -12.33], [5.009, 7.676, -12.034], [2.704, 3.264, -11.923], [0.417, 9.857, -11.965], [7.805, 7.281, -11.887], [5.191, 3.582, -11.766], [3.984, 10.057, -11.832], [0.306, 3.457, -11.527], [3.736, 5.44, -10.405], [1.891, 7.146, -10.144], [6.098, 1.206, -10.042], [7.953, 5.494, -10.121], [2.132, 1.568, -9.978], [0.202, 11.352, -9.999], [5.933, 6.916, -9.905], [4.019, 11.399, -9.795], [5.983, 2.826, -8.116], [1.933, 8.478, -8.04], [6.021, 8.504, -8.03], [4.006, 4.322, -8.112], [2.027, 2.903, -7.962], [8.008, 4.25, -8.003], [-0.005, 9.935, -8.01], [3.964, 9.838, -7.95], [0.0, 0.0, -6.021], [6.021, 7.095, -6.021], [0.0, 5.676, -6.021], [6.021, 1.419, -6.021], [4.014, 0.0, -6.021], [2.007, 7.095, -6.021], [4.014, 5.676, -6.021], [2.007, 1.419, -6.021], [2.007, 2.838, -4.014], [0.0, 9.934, -4.014], [2.007, 8.514, -4.014], [0.0, 4.257, -4.014], [6.021, 2.838, -4.014], [4.014, 9.934, -4.014], [6.021, 8.514, -4.014], [4.014, 4.257, -4.014], [4.014, 5.676, -2.007], [2.007, 1.419, -2.007], [4.014, 0.0, -2.007], [2.007, 7.095, -2.007], [8.028, 5.676, -2.007], [6.021, 1.419, -2.007], [8.028, 0.0, -2.007], [6.021, 7.095, -2.007], [6.021, 8.514, 0.0], [4.014, 4.257, 0.0], [6.021, 2.838, 0.0], [4.014, 9.934, 0.0], [2.007, 8.514, 0.0], [0.0, 4.257, 0.0], [2.007, 2.838, 0.0], [0.0, 9.934, 0.0], [0.0, 0.0, 2.007], [6.021, 7.095, 2.007], [0.0, 5.676, 2.007], [6.021, 1.419, 2.007], [4.014, 0.0, 2.007], [2.007, 7.095, 2.007], [4.014, 5.676, 2.007], [2.007, 1.419, 2.007], [2.007, 2.838, 4.014], [0.0, 9.934, 4.014], [2.007, 8.514, 4.014], [0.0, 4.257, 4.014], [6.021, 2.838, 4.014], [4.014, 9.934, 4.014], [6.021, 8.514, 4.014], [4.014, 4.257, 4.014], [4.014, 5.676, 6.021], [2.007, 1.419, 6.021], [4.014, 0.0, 6.021], [2.007, 7.095, 6.021], [0.0, 5.676, 6.021], [6.021, 1.419, 6.021], [0.0, 0.0, 6.021], [6.021, 7.095, 6.021], [3.984, 4.228, 7.954], [7.881, 4.208, 7.96], [4.041, 9.889, 8.026], [7.92, 10.03, 8.116], [1.93, 8.561, 7.998], [1.898, 2.902, 8.073], [5.937, 2.737, 8.134], [6.017, 8.283, 8.193], [4.625, 6.249, 9.266], [7.543, 5.887, 9.683], [0.348, 8.154, 9.901], [4.112, 11.016, 10.225], [0.353, 10.955, 10.316], [2.624, 7.252, 10.379], [5.601, 1.655, 10.374], [1.6, 1.894, 10.379], [6.128, 8.008, 11.104], [5.7, 5.484, 11.328], [1.181, 5.541, 11.423], [3.417, 4.564, 11.582], [3.999, 9.032, 11.744], [7.624, 1.396, 11.74], [1.612, 9.307, 11.823], [2.43, 11.595, 11.886], [7.446, 3.887, 12.315], [5.06, 2.982, 12.459], [1.883, 2.948, 12.55], [7.289, 6.976, 12.95], [4.658, 7.041, 13.105], [7.195, 10.785, 13.136], [4.509, 10.95, 13.191], [1.862, 6.968, 13.244], [5.957, 8.978, 14.1], [3.458, 5.019, 13.952], [0.691, 9.056, 14.045], [0.558, 4.948, 14.197], [6.143, 1.336, 14.25], [3.338, 1.429, 14.239], [3.292, 8.878, 14.359], [0.751, 1.434, 14.348], [6.032, 5.066, 14.354], [4.693, 6.974, 15.575], [7.4, 7.007, 15.58], [4.735, 3.218, 15.548], [2.019, 10.847, 15.581], [2.025, 3.272, 15.614], [4.676, 10.819, 15.653], [7.398, 10.809, 15.649], [2.039, 6.947, 15.667], [7.381, 3.203, 15.693], [3.355, 1.352, 16.948], [3.372, 8.899, 16.965], [3.382, 5.115, 16.968], [0.686, 1.333, 16.987], [0.704, 8.911, 16.919], [0.688, 5.116, 16.951], [6.034, 1.337, 16.951], [6.055, 8.867, 16.925], [6.051, 5.157, 16.958], [2.035, 10.794, 18.281], [2.037, 7.014, 18.341], [2.021, 3.236, 18.306], [7.382, 10.785, 18.338], [7.407, 7.02, 18.306], [7.38, 3.234, 18.346], [4.701, 10.787, 18.338], [4.704, 7.014, 18.31], [4.71, 3.245, 18.275], [0.707, 8.907, 19.652], [0.695, 5.128, 19.67], [0.697, 1.335, 19.658], [6.048, 8.891, 19.639], [6.05, 5.147, 19.637], [6.046, 1.336, 19.649], [3.371, 8.909, 19.663], [3.375, 5.12, 19.675], [3.366, 1.349, 19.628], [7.404, 7.033, 21.016], [7.39, 3.234, 21.013], [7.385, 10.766, 21.0], [4.703, 7.024, 21.012], [4.705, 3.236, 20.965], [4.722, 10.783, 20.998], [2.041, 7.027, 21.0], [2.033, 3.215, 21.033], [2.028, 10.808, 20.989]]}}, {"contact_face": "(110)", "contact_strains_percent": [-0.4, -0.4], "area_angstrom2": 91.1, "formula": "Al53As51Rh87", "electron_barrier_eV": 0.94, "hole_barrier_eV": 1.05, "interface_energy_J_per_m2": 0.02, "rough_electron_barriers_at_the_semiconductors_upper_and_lower_faces_from_the_field_in_its_middle_eV": [0.82, 1.06], "depth_of_the_deepest_atom_whose_bonding_differs_from_the_bulks_angstrom": 4.1, "k_mesh": [4, 2, 1], "largest_force_eV_per_angstrom": 0.084, "relaxation_settled": true, "thickest_mixed_layer_angstrom": 4.0, "contact_atoms": 87, "contact_atoms_over_3.6_angstrom_from_the_semiconductors": 37, "structure_from_the_learned_potential": {"lattice_angstrom": [[8.028, 0.0, 0.0], [0.0, 11.353, 0.0], [-3.728, -1.19, 37.584]], "species": ["Rh", "Rh", "Rh", "Rh", "Rh", "Rh", "Rh", "Rh", "Rh", "Rh", "Rh", "Rh", "Rh", "Rh", "Rh", "Rh", "Rh", "Rh", "As", "Al", "Al", "Al", "Al", "Al", "Rh", "Rh", "Rh", "Rh", "Rh", "As", "Rh", "As", "Rh", "Rh", "Al", "Rh", "As", "As", "As", "Al", "Rh", "As", "Al", "Al", "Al", "Al", "Al", "As", "As", "As", "As", "Al", "As", "Al", "As", "Al", "As", "Al", "As", "Al", "As", "Al", "As", "Al", "As", "Al", "As", "Al", "As", "Al", "As", "Al", "As", "Al", "As", "Al", "As", "Al", "As", "Al", "As", "Al", "As", "Al", "As", "Al", "As", "Al", "As", "Al", "As", "Al", "As", "Al", "As", "Al", "As", "Al", "As", "Al", "As", "Al", "As", "Al", "As", "Al", "As", "As", "As", "Al", "As", "As", "Al", "Al", "Al", "Al", "As", "Al", "Al", "Al", "As", "As", "Rh", "As", "Rh", "As", "Rh", "As", "As", "Rh", "Rh", "Rh", "Al", "Al", "Al", "Al", "As", "Rh", "Rh", "Rh", "Rh", "Rh", "Rh", "Rh", "Rh", "Al", "Rh", "Rh", "Rh", "Rh", "Rh", "Rh", "Rh", "Rh", "Rh", "Rh", "Rh", "Rh", "Rh", "Rh", "Rh", "Rh", "Rh", "Rh", "Rh", "Rh", "Rh", "Rh", "Rh", "Rh", "Rh", "Rh", "Rh", "Rh", "Rh", "Rh", "Rh", "Rh", "Rh", "Rh", "Rh", "Rh", "Rh", "Rh", "Rh", "Rh", "Rh", "Rh", "Rh", "Rh", "Rh"], "cartesian_positions_angstrom": [[4.577, 10.142, -15.542], [0.171, 11.436, -15.565], [3.621, 1.271, -15.527], [2.808, 3.846, -15.477], [6.402, 5.094, -15.534], [1.918, 6.336, -15.514], [5.453, 7.609, -15.532], [1.052, 8.885, -15.517], [7.236, 2.596, -15.465], [7.686, 7.005, -14.3], [4.143, 5.691, -14.147], [6.841, 9.532, -14.145], [4.971, 3.166, -14.149], [5.854, 0.665, -14.142], [1.499, 2.031, -14.02], [3.321, 8.257, -14.099], [0.631, 4.536, -13.909], [2.441, 10.774, -13.813], [0.21, 11.515, -13.141], [3.702, 1.453, -12.916], [6.266, 4.821, -12.946], [2.074, 6.361, -12.865], [4.665, 10.158, -12.923], [5.66, 7.726, -12.925], [0.992, 8.706, -12.777], [7.132, 2.444, -12.528], [2.901, 3.737, -12.033], [7.651, 6.504, -11.672], [4.644, 6.021, -11.524], [0.546, 4.044, -11.572], [6.625, 10.847, -11.547], [2.487, 9.835, -11.282], [4.947, 2.039, -10.769], [4.737, 8.841, -10.753], [7.792, 8.908, -10.596], [2.06, 7.449, -10.458], [7.208, 1.476, -10.276], [2.579, 1.896, -10.254], [3.101, 5.25, -9.994], [4.556, 11.193, -10.016], [1.048, 11.361, -9.986], [6.052, 6.871, -9.832], [0.539, 5.776, -9.561], [5.883, 2.708, -8.277], [2.05, 8.364, -8.179], [6.065, 8.589, -7.991], [1.96, 2.788, -8.012], [0.134, 9.939, -8.095], [4.027, 9.913, -7.979], [7.946, 4.143, -7.918], [3.952, 4.208, -7.918], [0.0, 0.0, -6.021], [6.021, 7.095, -6.021], [0.0, 5.676, -6.021], [6.021, 1.419, -6.021], [4.014, 0.0, -6.021], [2.007, 7.095, -6.021], [4.014, 5.676, -6.021], [2.007, 1.419, -6.021], [2.007, 2.838, -4.014], [0.0, 9.934, -4.014], [2.007, 8.514, -4.014], [0.0, 4.257, -4.014], [6.021, 2.838, -4.014], [4.014, 9.934, -4.014], [6.021, 8.514, -4.014], [4.014, 4.257, -4.014], [4.014, 5.676, -2.007], [2.007, 1.419, -2.007], [4.014, 0.0, -2.007], [2.007, 7.095, -2.007], [8.028, 5.676, -2.007], [6.021, 1.419, -2.007], [8.028, 0.0, -2.007], [6.021, 7.095, -2.007], [6.021, 8.514, 0.0], [4.014, 4.257, 0.0], [6.021, 2.838, 0.0], [4.014, 9.934, 0.0], [2.007, 8.514, 0.0], [0.0, 4.257, 0.0], [2.007, 2.838, 0.0], [0.0, 9.934, 0.0], [0.0, 0.0, 2.007], [6.021, 7.095, 2.007], [0.0, 5.676, 2.007], [6.021, 1.419, 2.007], [4.014, 0.0, 2.007], [2.007, 7.095, 2.007], [4.014, 5.676, 2.007], [2.007, 1.419, 2.007], [2.007, 2.838, 4.014], [0.0, 9.934, 4.014], [2.007, 8.514, 4.014], [0.0, 4.257, 4.014], [6.021, 2.838, 4.014], [4.014, 9.934, 4.014], [6.021, 8.514, 4.014], [4.014, 4.257, 4.014], [4.014, 5.676, 6.021], [2.007, 1.419, 6.021], [4.014, 0.0, 6.021], [2.007, 7.095, 6.021], [0.0, 5.676, 6.021], [6.021, 1.419, 6.021], [0.0, 0.0, 6.021], [6.021, 7.095, 6.021], [8.05, 9.88, 7.933], [4.06, 9.886, 7.998], [2.066, 8.577, 7.92], [0.078, 4.292, 8.09], [3.991, 4.316, 8.093], [6.048, 2.917, 7.974], [2.027, 2.783, 8.13], [6.072, 8.416, 8.127], [7.648, 11.495, 9.694], [5.468, 1.279, 9.711], [3.812, 5.888, 10.027], [0.034, 5.835, 10.088], [3.717, 10.918, 10.214], [2.011, 7.607, 10.129], [1.632, 1.406, 10.293], [7.51, 8.221, 10.24], [6.086, 4.495, 10.977], [6.015, 10.547, 11.315], [5.364, 8.089, 11.367], [6.722, 2.24, 11.544], [2.187, 4.953, 11.843], [0.308, 9.906, 11.888], [2.356, 11.034, 12.188], [4.424, 5.59, 12.407], [7.988, 4.641, 12.476], [2.951, 8.411, 12.552], [7.628, 7.194, 12.666], [1.228, 2.08, 12.743], [4.802, 3.182, 12.88], [5.625, 0.682, 13.063], [7.927, 11.496, 13.751], [1.82, 6.436, 13.779], [4.334, 10.136, 13.849], [5.374, 7.682, 13.818], [2.592, 3.848, 13.891], [3.512, 1.35, 13.996], [0.899, 8.979, 13.962], [7.079, 2.716, 14.146], [6.237, 5.219, 14.242], [7.593, 7.09, 15.282], [3.988, 5.81, 15.298], [3.076, 8.277, 15.322], [4.837, 3.29, 15.404], [1.303, 2.001, 15.368], [6.633, 9.558, 15.312], [2.191, 10.841, 15.34], [0.435, 4.538, 15.388], [5.786, 0.758, 15.465], [3.518, 1.365, 16.728], [8.001, 11.468, 16.664], [4.418, 10.189, 16.636], [2.657, 3.911, 16.695], [7.098, 2.654, 16.755], [1.727, 6.431, 16.671], [6.218, 5.184, 16.738], [0.871, 8.97, 16.706], [5.331, 7.684, 16.616], [1.299, 2.017, 18.067], [5.764, 0.758, 18.111], [2.194, 10.841, 18.026], [0.404, 4.543, 18.04], [4.861, 3.28, 18.08], [7.558, 7.066, 18.048], [3.986, 5.805, 17.99], [6.644, 9.574, 18.006], [3.1, 8.315, 18.024], [7.103, 2.646, 19.443], [3.521, 1.381, 19.408], [7.997, 11.469, 19.367], [6.214, 5.165, 19.411], [2.642, 3.912, 19.372], [5.31, 7.689, 19.367], [1.752, 6.435, 19.355], [4.422, 10.21, 19.331], [0.873, 8.96, 19.382], [4.861, 3.265, 20.772], [1.298, 2.007, 20.757], [5.753, 0.77, 20.772], [3.988, 5.796, 20.685], [0.426, 4.543, 20.734], [3.105, 8.324, 20.731], [7.546, 7.062, 20.752], [2.193, 10.849, 20.755], [6.646, 9.575, 20.714]]}, "structure_relaxed_in_r2scan": {"lattice_angstrom": [[8.028, 0.0, 0.0], [0.0, 11.353, 0.0], [-3.719, -1.163, 37.606]], "species": ["Rh", "Rh", "Rh", "Rh", "Rh", "Rh", "Rh", "Rh", "Rh", "Rh", "Rh", "Rh", "Rh", "Rh", "Rh", "Rh", "Rh", "Rh", "As", "Al", "Al", "Al", "Al", "Al", "Rh", "Rh", "Rh", "Rh", "Rh", "As", "Rh", "As", "Rh", "Rh", "Al", "Rh", "As", "As", "As", "Al", "Rh", "As", "Al", "Al", "Al", "Al", "Al", "As", "As", "As", "As", "Al", "As", "Al", "As", "Al", "As", "Al", "As", "Al", "As", "Al", "As", "Al", "As", "Al", "As", "Al", "As", "Al", "As", "Al", "As", "Al", "As", "Al", "As", "Al", "As", "Al", "As", "Al", "As", "Al", "As", "Al", "As", "Al", "As", "Al", "As", "Al", "As", "Al", "As", "Al", "As", "Al", "As", "Al", "As", "Al", "As", "Al", "As", "Al", "As", "As", "As", "Al", "As", "As", "Al", "Al", "Al", "Al", "As", "Al", "Al", "Al", "As", "As", "Rh", "As", "Rh", "As", "Rh", "As", "As", "Rh", "Rh", "Rh", "Al", "Al", "Al", "Al", "As", "Rh", "Rh", "Rh", "Rh", "Rh", "Rh", "Rh", "Rh", "Al", "Rh", "Rh", "Rh", "Rh", "Rh", "Rh", "Rh", "Rh", "Rh", "Rh", "Rh", "Rh", "Rh", "Rh", "Rh", "Rh", "Rh", "Rh", "Rh", "Rh", "Rh", "Rh", "Rh", "Rh", "Rh", "Rh", "Rh", "Rh", "Rh", "Rh", "Rh", "Rh", "Rh", "Rh", "Rh", "Rh", "Rh", "Rh", "Rh", "Rh", "Rh", "Rh", "Rh", "Rh", "Rh"], "cartesian_positions_angstrom": [[4.581, 10.123, -15.562], [0.164, 11.407, -15.579], [3.632, 1.267, -15.542], [2.809, 3.817, -15.526], [6.393, 5.072, -15.555], [1.904, 6.302, -15.525], [5.476, 7.58, -15.559], [1.027, 8.854, -15.525], [7.227, 2.574, -15.474], [7.696, 6.974, -14.294], [4.11, 5.668, -14.158], [6.852, 9.515, -14.066], [4.966, 3.162, -14.16], [5.857, 0.652, -14.228], [1.514, 1.998, -14.055], [3.304, 8.232, -14.211], [0.644, 4.474, -13.978], [2.426, 10.756, -13.856], [0.209, 11.495, -13.171], [3.728, 1.394, -12.937], [6.322, 4.845, -13.005], [2.052, 6.299, -12.883], [4.601, 10.097, -12.971], [5.542, 7.655, -13.002], [1.076, 8.624, -12.838], [7.102, 2.427, -12.538], [2.885, 3.684, -12.034], [7.57, 6.667, -11.654], [4.703, 5.932, -11.506], [0.526, 4.066, -11.613], [6.437, 11.059, -11.658], [2.431, 9.763, -11.239], [4.83, 2.0, -10.803], [4.739, 8.81, -10.815], [7.532, 9.062, -10.86], [2.089, 7.407, -10.458], [7.105, 1.573, -10.209], [2.478, 1.852, -10.268], [3.099, 5.244, -9.999], [4.464, 11.146, -10.019], [0.896, 11.334, -10.076], [6.027, 6.864, -9.779], [0.467, 5.766, -9.633], [5.959, 2.726, -8.216], [2.072, 8.352, -8.189], [6.069, 8.592, -7.982], [1.99, 2.789, -8.009], [0.143, 9.92, -8.141], [4.023, 9.91, -7.946], [7.991, 4.163, -7.919], [3.982, 4.195, -7.933], [0.0, 0.0, -6.021], [6.021, 7.095, -6.021], [0.0, 5.676, -6.021], [6.021, 1.419, -6.021], [4.014, 0.0, -6.021], [2.007, 7.095, -6.021], [4.014, 5.676, -6.021], [2.007, 1.419, -6.021], [2.007, 2.838, -4.014], [0.0, 9.934, -4.014], [2.007, 8.514, -4.014], [0.0, 4.257, -4.014], [6.021, 2.838, -4.014], [4.014, 9.934, -4.014], [6.021, 8.514, -4.014], [4.014, 4.257, -4.014], [4.014, 5.676, -2.007], [2.007, 1.419, -2.007], [4.014, 0.0, -2.007], [2.007, 7.095, -2.007], [8.028, 5.676, -2.007], [6.021, 1.419, -2.007], [8.028, 0.0, -2.007], [6.021, 7.095, -2.007], [6.021, 8.514, 0.0], [4.014, 4.257, 0.0], [6.021, 2.838, 0.0], [4.014, 9.934, 0.0], [2.007, 8.514, 0.0], [0.0, 4.257, 0.0], [2.007, 2.838, 0.0], [0.0, 9.934, 0.0], [0.0, 0.0, 2.007], [6.021, 7.095, 2.007], [0.0, 5.676, 2.007], [6.021, 1.419, 2.007], [4.014, 0.0, 2.007], [2.007, 7.095, 2.007], [4.014, 5.676, 2.007], [2.007, 1.419, 2.007], [2.007, 2.838, 4.014], [0.0, 9.934, 4.014], [2.007, 8.514, 4.014], [0.0, 4.257, 4.014], [6.021, 2.838, 4.014], [4.014, 9.934, 4.014], [6.021, 8.514, 4.014], [4.014, 4.257, 4.014], [4.014, 5.676, 6.021], [2.007, 1.419, 6.021], [4.014, 0.0, 6.021], [2.007, 7.095, 6.021], [0.0, 5.676, 6.021], [6.021, 1.419, 6.021], [0.0, 0.0, 6.021], [6.021, 7.095, 6.021], [8.035, 9.862, 7.926], [4.059, 9.898, 8.002], [2.067, 8.584, 7.925], [0.077, 4.304, 8.105], [3.991, 4.28, 8.065], [6.062, 2.909, 7.983], [2.018, 2.774, 8.128], [6.05, 8.388, 8.149], [7.712, 11.462, 9.704], [5.507, 1.255, 9.706], [3.714, 5.803, 9.986], [0.015, 5.881, 10.088], [3.693, 10.948, 10.224], [2.018, 7.62, 10.139], [1.679, 1.393, 10.284], [7.451, 8.25, 10.225], [6.047, 4.636, 11.007], [5.994, 10.597, 11.306], [5.375, 8.164, 11.501], [6.668, 2.376, 11.498], [2.188, 4.822, 11.765], [0.25, 9.9, 11.933], [2.314, 11.008, 12.245], [4.324, 5.728, 12.387], [8.004, 4.691, 12.471], [2.934, 8.38, 12.579], [7.627, 7.215, 12.691], [1.197, 2.097, 12.73], [4.781, 3.24, 12.868], [5.657, 0.762, 13.055], [7.946, 11.497, 13.81], [1.821, 6.421, 13.765], [4.389, 10.161, 13.834], [5.409, 7.676, 13.919], [2.61, 3.865, 13.888], [3.518, 1.358, 13.994], [0.91, 8.987, 13.98], [7.078, 2.713, 14.125], [6.215, 5.22, 14.214], [7.61, 7.098, 15.286], [3.993, 5.817, 15.313], [3.099, 8.291, 15.293], [4.841, 3.293, 15.384], [1.32, 2.021, 15.342], [6.646, 9.556, 15.332], [2.208, 10.854, 15.318], [0.416, 4.55, 15.372], [5.781, 0.757, 15.452], [3.525, 1.368, 16.736], [8.012, 11.477, 16.652], [4.423, 10.197, 16.641], [2.65, 3.911, 16.685], [7.103, 2.655, 16.733], [1.733, 6.432, 16.653], [6.224, 5.173, 16.732], [0.882, 8.972, 16.696], [5.341, 7.684, 16.639], [1.305, 2.031, 18.057], [5.776, 0.76, 18.101], [2.198, 10.845, 18.015], [0.412, 4.542, 18.035], [4.863, 3.283, 18.068], [7.573, 7.073, 18.037], [3.991, 5.804, 17.99], [6.656, 9.58, 18.007], [3.11, 8.312, 18.012], [7.102, 2.651, 19.43], [3.528, 1.389, 19.41], [8.005, 11.477, 19.371], [6.221, 5.17, 19.4], [2.654, 3.912, 19.369], [5.324, 7.684, 19.379], [1.762, 6.441, 19.358], [4.437, 10.208, 19.336], [0.886, 8.959, 19.375], [4.878, 3.274, 20.764], [1.313, 2.006, 20.76], [5.759, 0.766, 20.761], [3.989, 5.792, 20.687], [0.426, 4.543, 20.729], [3.114, 8.328, 20.746], [7.563, 7.056, 20.726], [2.194, 10.843, 20.741], [6.659, 9.568, 20.712]]}}, {"contact_face": "(111)", "contact_strains_percent": [2.9, -3.5], "area_angstrom2": 68.4, "formula": "Al43As39Rh63", "electron_barrier_eV": 0.76, "hole_barrier_eV": 1.24, "interface_energy_J_per_m2": -0.24, "k_mesh": [4, 4, 1], "largest_force_eV_per_angstrom": 0.086, "relaxation_settled": true, "thickest_mixed_layer_angstrom": 2.6, "contact_atoms": 63, "contact_atoms_over_3.6_angstrom_from_the_semiconductors": 23, "structure_from_the_learned_potential": {"lattice_angstrom": [[4.014, 5.676, 0.0], [-8.028, 5.676, 0.0], [4.229, -0.937, 38.882]], "species": ["Rh", "Rh", "Rh", "Rh", "Rh", "Rh", "Rh", "Rh", "Rh", "Rh", "Rh", "Al", "Al", "Rh", "Al", "Rh", "Rh", "Rh", "Rh", "Rh", "Rh", "Rh", "As", "As", "Al", "Al", "As", "Rh", "As", "As", "As", "Al", "Al", "Al", "Al", "Al", "Al", "As", "As", "As", "Al", "As", "Al", "As", "Al", "As", "Al", "As", "Al", "As", "Al", "As", "Al", "As", "Al", "As", "Al", "As", "Al", "As", "Al", "As", "Al", "As", "Al", "As", "Al", "As", "Al", "As", "Al", "As", "Al", "As", "Al", "As", "Al", "As", "Al", "As", "Al", "As", "As", "As", "Al", "Al", "As", "Al", "Al", "Al", "As", "As", "Al", "As", "Rh", "As", "Rh", "Rh", "Rh", "Al", "As", "Rh", "Rh", "Rh", "Al", "Rh", "Rh", "Al", "Rh", "As", "Al", "Al", "Rh", "Rh", "Rh", "Rh", "Rh", "Rh", "Rh", "Rh", "Rh", "Rh", "Rh", "Rh", "Rh", "Rh", "Rh", "Rh", "Rh", "Rh", "Rh", "Rh", "Rh", "Rh", "Rh", "Rh", "Rh", "Rh", "Rh", "Rh", "Rh", "Rh", "Rh", "Rh", "Rh"], "cartesian_positions_angstrom": [[-3.539, 11.151, -16.341], [1.902, 6.522, -16.327], [-4.979, 4.463, -16.311], [-3.182, 8.593, -16.307], [-5.345, 7.065, -16.331], [-2.802, 5.995, -16.319], [-0.286, 4.955, -16.258], [-0.611, 7.545, -16.275], [-2.478, 3.444, -16.264], [2.265, 3.954, -16.222], [0.1, 2.393, -16.261], [-6.813, 6.834, -14.234], [-2.183, 7.394, -14.224], [-4.342, 5.885, -14.162], [-1.566, 2.297, -14.199], [-2.499, 10.01, -14.089], [3.041, 5.536, -14.096], [0.433, 6.265, -14.098], [-4.716, 8.455, -13.996], [-4.091, 3.182, -13.949], [0.665, 3.556, -13.84], [-1.826, 4.843, -13.769], [-3.73, 4.745, -12.242], [-3.96, 10.021, -12.198], [-0.103, 7.463, -11.988], [-6.043, 8.548, -11.909], [-0.526, 4.188, -11.869], [1.614, 5.438, -11.775], [-1.997, 1.799, -10.285], [-1.819, 7.181, -10.094], [-6.08, 7.014, -10.037], [3.797, 5.694, -10.081], [-3.901, 5.816, -10.026], [0.126, 5.662, -9.798], [-6.004, 8.461, -8.029], [-1.974, 8.556, -8.058], [-2.047, 2.817, -8.026], [-4.044, 9.939, -8.076], [-3.987, 4.314, -8.068], [0.015, 4.164, -7.934], [-4.014, 5.676, -6.021], [-2.007, 7.095, -6.021], [-8.028, 5.676, -6.021], [-6.021, 7.095, -6.021], [0.0, 5.676, -6.021], [-2.007, 1.419, -6.021], [-2.007, 8.514, -4.014], [-4.014, 4.257, -4.014], [-6.021, 8.514, -4.014], [-4.014, 9.934, -4.014], [-2.007, 2.838, -4.014], [0.0, 4.257, -4.014], [-4.014, 5.676, -2.007], [-2.007, 7.095, -2.007], [0.0, 0.0, -2.007], [-6.021, 7.095, -2.007], [0.0, 5.676, -2.007], [-2.007, 1.419, -2.007], [-2.007, 8.514, 0.0], [-4.014, 4.257, 0.0], [-6.021, 8.514, 0.0], [-4.014, 9.934, 0.0], [-2.007, 2.838, 0.0], [0.0, 4.257, 0.0], [-4.014, 5.676, 2.007], [-2.007, 7.095, 2.007], [-8.028, 5.676, 2.007], [-6.021, 7.095, 2.007], [0.0, 5.676, 2.007], [-2.007, 1.419, 2.007], [-2.007, 8.514, 4.014], [-4.014, 4.257, 4.014], [2.007, 2.838, 4.014], [-4.014, 9.934, 4.014], [-2.007, 2.838, 4.014], [0.0, 4.257, 4.014], [-4.014, 5.676, 6.021], [-2.007, 7.095, 6.021], [-8.028, 5.676, 6.021], [-6.021, 7.095, 6.021], [0.0, 5.676, 6.021], [-2.007, 1.419, 6.021], [-0.045, 4.263, 7.972], [-3.979, 9.941, 7.997], [-1.979, 8.543, 7.935], [-2.021, 2.832, 7.968], [-4.009, 4.263, 8.126], [-6.027, 8.552, 8.098], [-0.084, 5.563, 10.018], [-4.089, 10.904, 10.237], [-1.894, 1.532, 10.128], [-1.856, 7.481, 10.166], [-3.648, 4.113, 10.63], [-6.025, 8.192, 10.592], [1.85, 5.071, 11.452], [-2.557, 9.504, 11.517], [0.215, 7.55, 11.587], [-2.158, 5.625, 11.666], [-0.097, 1.53, 11.787], [-4.2, 7.034, 11.802], [-0.363, 3.927, 11.898], [-4.69, 4.412, 12.856], [-2.114, 3.296, 13.535], [-3.053, 8.474, 13.636], [2.135, 6.471, 13.697], [-0.088, 5.386, 13.786], [-5.511, 6.922, 13.816], [-3.328, 10.977, 13.846], [2.458, 3.982, 13.855], [-0.529, 7.865, 13.93], [-2.838, 5.854, 14.039], [0.349, 2.547, 14.104], [1.016, 7.575, 15.822], [-0.45, 0.884, 15.883], [-3.798, 7.087, 15.976], [-3.409, 4.446, 15.965], [-1.586, 8.644, 15.992], [-4.065, 9.652, 16.025], [-0.871, 3.519, 16.023], [-5.912, 5.534, 16.05], [-6.23, 8.126, 16.088], [1.384, 5.0, 16.054], [-1.234, 6.058, 16.081], [-2.782, 5.892, 18.19], [-3.138, 8.474, 18.228], [2.378, 3.837, 18.241], [-0.194, 4.86, 18.199], [-4.948, 4.338, 18.208], [-3.48, 11.064, 18.184], [1.994, 6.411, 18.18], [-0.572, 7.445, 18.202], [-5.315, 6.914, 18.268], [0.146, 2.284, 18.172], [-2.408, 3.299, 18.203], [-2.133, 7.295, 20.382], [-2.509, 9.859, 20.399], [2.989, 5.226, 20.409], [0.456, 6.27, 20.37], [-4.317, 5.737, 20.431], [-6.877, 6.785, 20.388], [-1.394, 2.13, 20.391], [-3.966, 3.159, 20.362], [-4.699, 8.319, 20.42], [0.775, 3.682, 20.335], [-1.765, 4.715, 20.381]]}, "structure_relaxed_in_r2scan": {"lattice_angstrom": [[4.014, 5.676, 0.0], [-8.028, 5.676, 0.0], [4.237, -0.938, 38.875]], "species": ["Rh", "Rh", "Rh", "Rh", "Rh", "Rh", "Rh", "Rh", "Rh", "Rh", "Rh", "Al", "Al", "Rh", "Al", "Rh", "Rh", "Rh", "Rh", "Rh", "Rh", "Rh", "As", "As", "Al", "Al", "As", "Rh", "As", "As", "As", "Al", "Al", "Al", "Al", "Al", "Al", "As", "As", "As", "Al", "As", "Al", "As", "Al", "As", "Al", "As", "Al", "As", "Al", "As", "Al", "As", "Al", "As", "Al", "As", "Al", "As", "Al", "As", "Al", "As", "Al", "As", "Al", "As", "Al", "As", "Al", "As", "Al", "As", "Al", "As", "Al", "As", "Al", "As", "Al", "As", "As", "As", "Al", "Al", "As", "Al", "Al", "Al", "As", "As", "Al", "As", "Rh", "As", "Rh", "Rh", "Rh", "Al", "As", "Rh", "Rh", "Rh", "Al", "Rh", "Rh", "Al", "Rh", "As", "Al", "Al", "Rh", "Rh", "Rh", "Rh", "Rh", "Rh", "Rh", "Rh", "Rh", "Rh", "Rh", "Rh", "Rh", "Rh", "Rh", "Rh", "Rh", "Rh", "Rh", "Rh", "Rh", "Rh", "Rh", "Rh", "Rh", "Rh", "Rh", "Rh", "Rh", "Rh", "Rh", "Rh", "Rh"], "cartesian_positions_angstrom": [[-3.55, 11.147, -16.329], [1.912, 6.515, -16.317], [-4.998, 4.448, -16.307], [-3.182, 8.579, -16.318], [-5.348, 7.044, -16.312], [-2.805, 5.99, -16.316], [-0.285, 4.943, -16.243], [-0.603, 7.527, -16.258], [-2.472, 3.425, -16.259], [2.267, 3.938, -16.233], [0.107, 2.388, -16.278], [-6.821, 6.839, -14.234], [-2.187, 7.41, -14.22], [-4.345, 5.878, -14.18], [-1.539, 2.286, -14.198], [-2.487, 10.005, -14.105], [3.041, 5.516, -14.095], [0.447, 6.272, -14.084], [-4.715, 8.469, -14.009], [-4.065, 3.196, -13.968], [0.673, 3.574, -13.86], [-1.817, 4.874, -13.82], [-3.715, 4.759, -12.245], [-3.929, 10.011, -12.204], [-0.082, 7.48, -11.985], [-6.054, 8.558, -11.918], [-0.534, 4.23, -11.885], [1.62, 5.443, -11.743], [-2.035, 1.743, -10.214], [-1.83, 7.172, -10.103], [-6.09, 7.016, -10.037], [3.797, 5.684, -10.099], [-3.909, 5.819, -10.026], [0.103, 5.657, -9.784], [-6.01, 8.467, -8.042], [-1.971, 8.548, -8.072], [-2.06, 2.822, -8.014], [-4.037, 9.939, -8.074], [-3.994, 4.32, -8.059], [-0.0, 4.156, -7.921], [-4.014, 5.676, -6.021], [-2.007, 7.095, -6.021], [-8.028, 5.676, -6.021], [-6.021, 7.095, -6.021], [0.0, 5.676, -6.021], [-2.007, 1.419, -6.021], [-2.007, 8.514, -4.014], [-4.014, 4.257, -4.014], [-6.021, 8.514, -4.014], [-4.014, 9.934, -4.014], [-2.007, 2.838, -4.014], [0.0, 4.257, -4.014], [-4.014, 5.676, -2.007], [-2.007, 7.095, -2.007], [0.0, 0.0, -2.007], [-6.021, 7.095, -2.007], [0.0, 5.676, -2.007], [-2.007, 1.419, -2.007], [-2.007, 8.514, 0.0], [-4.014, 4.257, 0.0], [-6.021, 8.514, 0.0], [-4.014, 9.934, 0.0], [-2.007, 2.838, 0.0], [0.0, 4.257, 0.0], [-4.014, 5.676, 2.007], [-2.007, 7.095, 2.007], [-8.028, 5.676, 2.007], [-6.021, 7.095, 2.007], [0.0, 5.676, 2.007], [-2.007, 1.419, 2.007], [-2.007, 8.514, 4.014], [-4.014, 4.257, 4.014], [2.007, 2.838, 4.014], [-4.014, 9.934, 4.014], [-2.007, 2.838, 4.014], [0.0, 4.257, 4.014], [-4.014, 5.676, 6.021], [-2.007, 7.095, 6.021], [-8.028, 5.676, 6.021], [-6.021, 7.095, 6.021], [0.0, 5.676, 6.021], [-2.007, 1.419, 6.021], [-0.043, 4.27, 7.962], [-3.966, 9.936, 7.979], [-1.956, 8.543, 7.947], [-2.018, 2.833, 7.978], [-4.0, 4.277, 8.121], [-6.023, 8.562, 8.111], [-0.067, 5.568, 10.019], [-4.091, 10.887, 10.227], [-1.868, 1.491, 10.095], [-1.801, 7.484, 10.181], [-3.665, 4.123, 10.648], [-5.998, 8.191, 10.593], [1.852, 5.053, 11.442], [-2.553, 9.497, 11.52], [0.296, 7.554, 11.595], [-2.164, 5.629, 11.652], [-0.073, 1.504, 11.784], [-4.19, 7.047, 11.82], [-0.37, 3.918, 11.896], [-4.696, 4.434, 12.882], [-2.138, 3.287, 13.538], [-3.07, 8.507, 13.653], [2.14, 6.468, 13.688], [-0.094, 5.379, 13.807], [-5.512, 6.942, 13.815], [-3.351, 11.005, 13.857], [2.443, 3.99, 13.869], [-0.53, 7.855, 13.94], [-2.831, 5.865, 14.026], [0.341, 2.551, 14.081], [1.014, 7.573, 15.833], [-0.472, 0.882, 15.887], [-3.803, 7.085, 15.962], [-3.41, 4.446, 15.946], [-1.602, 8.648, 16.009], [-4.082, 9.651, 16.042], [-0.874, 3.524, 15.994], [-5.924, 5.542, 16.03], [-6.253, 8.126, 16.09], [1.352, 4.991, 16.057], [-1.244, 6.05, 16.076], [-2.789, 5.878, 18.191], [-3.132, 8.467, 18.215], [2.364, 3.831, 18.245], [-0.203, 4.854, 18.198], [-4.952, 4.339, 18.186], [-3.481, 11.065, 18.182], [1.992, 6.409, 18.191], [-0.556, 7.437, 18.185], [-5.319, 6.913, 18.256], [0.147, 2.274, 18.189], [-2.397, 3.294, 18.192], [-2.13, 7.285, 20.362], [-2.504, 9.855, 20.398], [2.999, 5.215, 20.405], [0.444, 6.255, 20.365], [-4.316, 5.728, 20.414], [-6.866, 6.778, 20.391], [-1.396, 2.115, 20.403], [-3.976, 3.148, 20.366], [-4.689, 8.312, 20.412], [0.776, 3.676, 20.351], [-1.766, 4.702, 20.389]]}}, {"contact_face": "(111)", "contact_strains_percent": [-0.4, -2.4], "area_angstrom2": 91.1, "formula": "Al59As56Rh87", "electron_barrier_eV": 1.09, "hole_barrier_eV": 0.9, "interface_energy_J_per_m2": -0.06, "rough_electron_barriers_at_the_semiconductors_upper_and_lower_faces_from_the_field_in_its_middle_eV": [1.31, 0.88], "k_mesh": [4, 2, 1], "largest_force_eV_per_angstrom": 0.111, "relaxation_settled": true, "thickest_mixed_layer_angstrom": 2.6, "contact_atoms": 87, "contact_atoms_over_3.6_angstrom_from_the_semiconductors": 33, "structure_from_the_learned_potential": {"lattice_angstrom": [[-8.028, 0.0, 0.0], [-4.014, -11.353, 0.0], [2.098, 2.556, 40.874]], "species": ["Rh", "Rh", "Rh", "Rh", "Rh", "Rh", "Rh", "Rh", "Rh", "Rh", "Rh", "Rh", "Rh", "Rh", "Rh", "Al", "Al", "Rh", "Rh", "Al", "Rh", "Al", "Rh", "Rh", "Rh", "Rh", "As", "Rh", "Rh", "As", "Al", "Rh", "Al", "As", "As", "Rh", "Rh", "Rh", "Rh", "Rh", "Al", "Al", "Al", "As", "As", "As", "Al", "As", "As", "As", "Al", "As", "As", "Al", "Al", "Al", "Al", "Al", "Al", "Al", "As", "As", "As", "As", "Al", "As", "Al", "As", "Al", "As", "Al", "As", "Al", "As", "Al", "As", "Al", "As", "Al", "As", "Al", "As", "Al", "As", "Al", "As", "Al", "As", "Al", "As", "Al", "As", "Al", "As", "Al", "As", "Al", "As", "Al", "As", "Al", "As", "Al", "As", "Al", "As", "Al", "As", "Al", "As", "Al", "As", "Al", "As", "Al", "As", "Al", "As", "Al", "As", "As", "As", "As", "As", "Al", "Al", "Al", "Al", "Al", "Al", "Al", "Al", "As", "As", "As", "As", "Rh", "As", "As", "As", "Rh", "As", "Rh", "Al", "Rh", "Rh", "Rh", "Rh", "Rh", "Rh", "Rh", "Al", "Rh", "Rh", "Al", "Al", "Al", "Rh", "Rh", "Rh", "Rh", "Rh", "Rh", "Rh", "Rh", "Rh", "Rh", "Rh", "Rh", "Rh", "Rh", "Rh", "Rh", "Rh", "Rh", "Rh", "Rh", "Rh", "Rh", "Rh", "Rh", "Rh", "Rh", "Rh", "Rh", "Rh", "Rh", "Rh", "Rh", "Rh", "Rh", "Rh", "Rh", "Rh", "Rh", "Rh", "Rh", "Rh", "Rh", "Rh", "Rh", "Rh"], "cartesian_positions_angstrom": [[-9.531, -10.024, -18.35], [-4.192, -5.498, -18.344], [-5.48, -3.246, -18.305], [-4.166, -10.069, -18.331], [-6.833, -5.482, -18.282], [-6.825, -10.019, -18.274], [-9.587, -5.508, -18.252], [-6.848, -0.984, -18.28], [-8.196, -7.718, -18.256], [-5.56, -7.776, -18.265], [-4.195, -0.924, -18.245], [-1.536, -0.985, -18.228], [-2.872, -3.259, -18.211], [-8.179, -3.207, -18.195], [-2.835, -7.796, -18.185], [-4.34, -6.943, -16.244], [-8.307, -4.763, -16.217], [-8.195, -9.2, -16.115], [-5.693, -0.101, -16.093], [-8.199, -0.623, -16.1], [-2.815, -0.07, -16.05], [-4.066, -2.18, -16.028], [-5.151, -9.263, -16.006], [-6.796, -6.84, -15.94], [-6.474, -2.875, -15.908], [-1.579, -2.616, -15.928], [-10.703, -9.183, -15.905], [-3.656, -4.649, -15.856], [-9.834, -6.847, -15.825], [-5.857, -4.908, -14.773], [-8.279, -7.85, -14.142], [-11.602, -10.663, -14.028], [-5.931, -1.25, -13.93], [-2.634, -5.589, -13.9], [-6.106, -9.874, -13.913], [-8.046, -2.435, -13.777], [-8.526, -10.509, -13.757], [-8.159, -5.266, -13.72], [-4.296, -3.14, -13.629], [-2.21, -0.979, -13.629], [-1.885, -3.463, -12.576], [-6.507, -3.734, -12.438], [-10.067, -9.174, -12.309], [-8.275, -0.724, -12.196], [-4.066, -1.098, -12.178], [-3.685, -7.214, -12.142], [-5.902, -8.316, -11.98], [-8.001, -7.039, -11.889], [-1.994, -4.182, -10.145], [-5.972, -4.339, -10.098], [-3.899, -5.737, -10.133], [-6.029, -9.855, -10.016], [-10.028, -9.948, -9.967], [-4.007, 0.024, -9.969], [-8.052, -5.619, -9.904], [-8.048, 0.081, -9.875], [-5.994, -2.874, -8.077], [-2.019, -2.868, -8.058], [-10.055, -8.495, -7.998], [-6.019, -8.477, -7.993], [-4.01, -7.066, -8.053], [-4.0, -1.443, -8.022], [-8.026, -1.478, -8.019], [-8.047, -7.106, -7.983], [-8.028, -5.676, -6.021], [-10.034, -9.934, -6.021], [-4.014, -5.676, -6.021], [-6.021, -9.934, -6.021], [-4.014, 0.0, -6.021], [-6.021, -4.257, -6.021], [0.0, 0.0, -6.021], [-2.007, -4.257, -6.021], [-6.021, -2.838, -4.014], [-8.028, -7.095, -4.014], [-2.007, -2.838, -4.014], [-4.014, -7.095, -4.014], [-6.021, -8.514, -4.014], [-4.014, -1.419, -4.014], [-10.034, -8.514, -4.014], [-8.028, -1.419, -4.014], [-4.014, 0.0, -2.007], [-6.021, -4.257, -2.007], [0.0, 0.0, -2.007], [-2.007, -4.257, -2.007], [-4.014, -5.676, -2.007], [-6.021, -9.934, -2.007], [-8.028, -5.676, -2.007], [-10.034, -9.934, -2.007], [-6.021, -8.514, 0.0], [-4.014, -1.419, 0.0], [-10.034, -8.514, 0.0], [-8.028, -1.419, 0.0], [-2.007, -2.838, 0.0], [-4.014, -7.095, 0.0], [-6.021, -2.838, 0.0], [-8.028, -7.095, 0.0], [-4.014, -5.676, 2.007], [-6.021, -9.934, 2.007], [-8.028, -5.676, 2.007], [-10.034, -9.934, 2.007], [0.0, 0.0, 2.007], [-2.007, -4.257, 2.007], [-4.014, 0.0, 2.007], [-6.021, -4.257, 2.007], [-2.007, -2.838, 4.014], [-4.014, -7.095, 4.014], [-6.021, -2.838, 4.014], [-8.028, -7.095, 4.014], [-10.034, -8.514, 4.014], [-8.028, -1.419, 4.014], [-6.021, -8.514, 4.014], [-4.014, -1.419, 4.014], [0.0, 0.0, 6.021], [-2.007, -4.257, 6.021], [-4.014, 0.0, 6.021], [-6.021, -4.257, 6.021], [-8.028, -5.676, 6.021], [-10.034, -9.934, 6.021], [-4.014, -5.676, 6.021], [-6.021, -9.934, 6.021], [-8.04, -1.462, 7.996], [-4.061, -7.118, 7.996], [-4.008, -1.459, 8.011], [-8.008, -7.074, 8.026], [-10.035, -8.489, 8.025], [-6.051, -8.564, 8.057], [-2.009, -2.909, 8.085], [-6.02, -2.866, 8.108], [-0.088, 0.155, 9.827], [-4.01, 0.147, 9.862], [-3.9, -5.836, 10.051], [-7.923, -5.712, 10.082], [-10.075, -9.856, 10.058], [-1.922, -4.313, 10.137], [-6.058, -9.796, 10.161], [-6.023, -4.093, 10.323], [-3.86, -3.934, 11.659], [-4.218, -1.474, 11.772], [-7.976, -1.311, 11.85], [-4.48, -7.594, 11.842], [-10.116, -8.196, 11.862], [-7.774, -7.498, 11.86], [-6.172, -2.711, 12.463], [-2.095, -4.49, 13.544], [-6.116, -6.79, 13.598], [-7.513, -9.146, 13.653], [-4.696, -9.144, 13.681], [-4.797, -0.078, 13.716], [-8.733, -2.429, 13.767], [-7.376, -0.049, 13.753], [-3.394, -6.61, 13.744], [-7.443, -4.541, 13.845], [-3.361, -2.31, 13.813], [-8.83, -6.625, 13.801], [-2.064, 0.009, 13.878], [-4.782, -4.51, 13.895], [-10.116, -9.149, 13.984], [-6.101, -5.252, 15.91], [-6.101, -9.772, 15.939], [-3.429, -0.72, 15.96], [-4.758, -7.507, 15.93], [-7.437, -7.51, 15.935], [-0.726, -0.72, 15.968], [-7.414, -2.962, 16.012], [-10.124, -7.497, 15.978], [-6.094, -0.724, 15.976], [-8.752, -9.798, 15.996], [-4.765, -2.958, 16.007], [-11.472, -9.791, 16.008], [-2.062, -2.995, 16.018], [-3.409, -5.223, 16.003], [-8.779, -5.229, 16.033], [-2.081, -1.443, 18.16], [-4.771, -1.449, 18.23], [-3.426, -3.715, 18.205], [-7.415, -1.449, 18.239], [-6.094, -3.729, 18.174], [-4.75, -5.994, 18.189], [-8.76, -3.713, 18.216], [-7.436, -5.996, 18.193], [-6.093, -8.248, 18.172], [-10.108, -5.985, 18.228], [-8.774, -8.264, 18.162], [-7.415, -10.536, 18.202], [-3.421, -8.264, 18.176], [-10.104, -10.534, 18.18], [-4.77, -10.54, 18.196], [-3.42, -2.191, 20.39], [-6.103, -2.192, 20.439], [-4.765, -4.467, 20.388], [-8.766, -2.187, 20.391], [-7.43, -4.473, 20.403], [-6.088, -6.733, 20.369], [-2.082, -4.472, 20.39], [-8.774, -6.736, 20.388], [-7.431, -9.005, 20.367], [-3.42, -6.743, 20.374], [-10.116, -9.028, 20.388], [-4.754, 0.071, 20.402], [-4.754, -9.004, 20.393], [-7.435, 0.072, 20.418], [-2.068, 0.086, 20.391]]}, "structure_relaxed_in_r2scan": {"lattice_angstrom": [[-8.028, 0.0, 0.0], [-4.014, -11.353, 0.0], [2.096, 2.531, 40.888]], "species": ["Rh", "Rh", "Rh", "Rh", "Rh", "Rh", "Rh", "Rh", "Rh", "Rh", "Rh", "Rh", "Rh", "Rh", "Rh", "Al", "Al", "Rh", "Rh", "Al", "Rh", "Al", "Rh", "Rh", "Rh", "Rh", "As", "Rh", "Rh", "As", "Al", "Rh", "Al", "As", "As", "Rh", "Rh", "Rh", "Rh", "Rh", "Al", "Al", "Al", "As", "As", "As", "Al", "As", "As", "As", "Al", "As", "As", "Al", "Al", "Al", "Al", "Al", "Al", "Al", "As", "As", "As", "As", "Al", "As", "Al", "As", "Al", "As", "Al", "As", "Al", "As", "Al", "As", "Al", "As", "Al", "As", "Al", "As", "Al", "As", "Al", "As", "Al", "As", "Al", "As", "Al", "As", "Al", "As", "Al", "As", "Al", "As", "Al", "As", "Al", "As", "Al", "As", "Al", "As", "Al", "As", "Al", "As", "Al", "As", "Al", "As", "Al", "As", "Al", "As", "Al", "As", "As", "As", "As", "As", "Al", "Al", "Al", "Al", "Al", "Al", "Al", "Al", "As", "As", "As", "As", "Rh", "As", "As", "As", "Rh", "As", "Rh", "Al", "Rh", "Rh", "Rh", "Rh", "Rh", "Rh", "Rh", "Al", "Rh", "Rh", "Al", "Al", "Al", "Rh", "Rh", "Rh", "Rh", "Rh", "Rh", "Rh", "Rh", "Rh", "Rh", "Rh", "Rh", "Rh", "Rh", "Rh", "Rh", "Rh", "Rh", "Rh", "Rh", "Rh", "Rh", "Rh", "Rh", "Rh", "Rh", "Rh", "Rh", "Rh", "Rh", "Rh", "Rh", "Rh", "Rh", "Rh", "Rh", "Rh", "Rh", "Rh", "Rh", "Rh", "Rh", "Rh", "Rh", "Rh"], "cartesian_positions_angstrom": [[-9.52, -10.004, -18.324], [-4.189, -5.49, -18.314], [-5.49, -3.225, -18.302], [-4.182, -10.047, -18.32], [-6.839, -5.478, -18.257], [-6.831, -10.011, -18.302], [-9.571, -5.488, -18.26], [-6.852, -0.962, -18.271], [-8.202, -7.712, -18.234], [-5.569, -7.768, -18.244], [-4.192, -0.904, -18.244], [-1.53, -0.978, -18.232], [-2.857, -3.243, -18.209], [-8.18, -3.192, -18.149], [-2.831, -7.759, -18.22], [-4.352, -6.96, -16.223], [-8.336, -4.771, -16.192], [-8.127, -9.24, -16.078], [-5.675, -0.128, -16.073], [-8.179, -0.658, -16.091], [-2.789, -0.111, -16.079], [-4.071, -2.19, -16.061], [-5.161, -9.276, -15.987], [-6.821, -6.862, -15.94], [-6.463, -2.889, -15.902], [-1.6, -2.621, -15.876], [-10.712, -9.21, -16.06], [-3.65, -4.67, -15.844], [-9.83, -6.872, -15.849], [-5.877, -4.929, -14.811], [-8.333, -7.862, -14.14], [-11.565, -10.643, -14.015], [-5.954, -1.275, -13.941], [-2.617, -5.618, -13.903], [-6.141, -9.87, -13.92], [-8.081, -2.448, -13.771], [-8.559, -10.543, -13.714], [-8.123, -5.294, -13.692], [-4.276, -3.156, -13.646], [-2.244, -0.961, -13.622], [-1.916, -3.469, -12.583], [-6.471, -3.731, -12.468], [-10.096, -9.188, -12.303], [-8.307, -0.719, -12.21], [-4.083, -1.133, -12.171], [-3.676, -7.197, -12.126], [-5.877, -8.34, -11.988], [-7.973, -7.074, -11.873], [-1.997, -4.174, -10.152], [-5.98, -4.316, -10.102], [-3.91, -5.716, -10.119], [-6.017, -9.858, -10.018], [-10.021, -9.946, -9.963], [-4.0, 0.026, -9.972], [-8.052, -5.611, -9.927], [-8.042, 0.076, -9.885], [-5.997, -2.874, -8.08], [-2.016, -2.863, -8.064], [-10.051, -8.491, -8.0], [-6.021, -8.475, -7.999], [-4.01, -7.067, -8.049], [-4.0, -1.437, -8.018], [-8.025, -1.472, -8.014], [-8.046, -7.095, -7.989], [-8.028, -5.676, -6.021], [-10.034, -9.934, -6.021], [-4.014, -5.676, -6.021], [-6.021, -9.934, -6.021], [-4.014, 0.0, -6.021], [-6.021, -4.257, -6.021], [0.0, 0.0, -6.021], [-2.007, -4.257, -6.021], [-6.021, -2.838, -4.014], [-8.028, -7.095, -4.014], [-2.007, -2.838, -4.014], [-4.014, -7.095, -4.014], [-6.021, -8.514, -4.014], [-4.014, -1.419, -4.014], [-10.034, -8.514, -4.014], [-8.028, -1.419, -4.014], [-4.014, 0.0, -2.007], [-6.021, -4.257, -2.007], [0.0, 0.0, -2.007], [-2.007, -4.257, -2.007], [-4.014, -5.676, -2.007], [-6.021, -9.934, -2.007], [-8.028, -5.676, -2.007], [-10.034, -9.934, -2.007], [-6.021, -8.514, 0.0], [-4.014, -1.419, 0.0], [-10.034, -8.514, 0.0], [-8.028, -1.419, 0.0], [-2.007, -2.838, 0.0], [-4.014, -7.095, 0.0], [-6.021, -2.838, 0.0], [-8.028, -7.095, 0.0], [-4.014, -5.676, 2.007], [-6.021, -9.934, 2.007], [-8.028, -5.676, 2.007], [-10.034, -9.934, 2.007], [0.0, 0.0, 2.007], [-2.007, -4.257, 2.007], [-4.014, 0.0, 2.007], [-6.021, -4.257, 2.007], [-2.007, -2.838, 4.014], [-4.014, -7.095, 4.014], [-6.021, -2.838, 4.014], [-8.028, -7.095, 4.014], [-10.034, -8.514, 4.014], [-8.028, -1.419, 4.014], [-6.021, -8.514, 4.014], [-4.014, -1.419, 4.014], [0.0, 0.0, 6.021], [-2.007, -4.257, 6.021], [-4.014, 0.0, 6.021], [-6.021, -4.257, 6.021], [-8.028, -5.676, 6.021], [-10.034, -9.934, 6.021], [-4.014, -5.676, 6.021], [-6.021, -9.934, 6.021], [-8.04, -1.451, 8.005], [-4.066, -7.121, 7.976], [-3.997, -1.441, 8.015], [-8.007, -7.071, 8.014], [-10.034, -8.484, 8.033], [-6.055, -8.564, 8.049], [-2.008, -2.903, 8.088], [-6.01, -2.848, 8.104], [-0.09, 0.163, 9.841], [-3.997, 0.151, 9.88], [-3.935, -5.809, 10.014], [-7.903, -5.69, 10.05], [-10.068, -9.869, 10.05], [-1.932, -4.372, 10.088], [-6.053, -9.786, 10.151], [-5.992, -4.094, 10.302], [-3.813, -3.901, 11.665], [-4.243, -1.44, 11.795], [-7.934, -1.287, 11.857], [-4.438, -7.54, 11.809], [-10.105, -8.217, 11.87], [-7.8, -7.43, 11.841], [-6.164, -2.754, 12.418], [-2.093, -4.508, 13.524], [-6.114, -6.786, 13.618], [-7.499, -9.126, 13.683], [-4.706, -9.116, 13.701], [-4.784, -0.087, 13.766], [-8.721, -2.433, 13.774], [-7.442, -0.05, 13.808], [-3.395, -6.641, 13.778], [-7.439, -4.548, 13.839], [-3.331, -2.319, 13.816], [-8.834, -6.646, 13.823], [-2.086, 0.011, 13.848], [-4.787, -4.517, 13.87], [-10.113, -9.18, 13.995], [-6.096, -5.261, 15.92], [-6.102, -9.778, 15.93], [-3.404, -0.73, 15.97], [-4.761, -7.511, 15.948], [-7.432, -7.514, 15.947], [-0.75, -0.725, 15.981], [-7.408, -2.965, 16.005], [-10.12, -7.509, 16.018], [-6.103, -0.717, 16.012], [-8.755, -9.807, 16.007], [-4.771, -2.96, 15.991], [-11.471, -9.798, 16.016], [-2.062, -3.006, 16.011], [-3.421, -5.235, 15.984], [-8.771, -5.234, 16.008], [-2.086, -1.468, 18.197], [-4.757, -1.46, 18.23], [-3.429, -3.73, 18.21], [-7.427, -1.464, 18.231], [-6.091, -3.745, 18.181], [-4.748, -5.999, 18.203], [-8.764, -3.733, 18.219], [-7.442, -6.005, 18.197], [-6.094, -8.265, 18.185], [-10.109, -5.994, 18.221], [-8.769, -8.277, 18.198], [-7.418, -10.545, 18.218], [-3.422, -8.275, 18.206], [-10.104, -10.554, 18.207], [-4.77, -10.552, 18.211], [-3.429, -2.208, 20.432], [-6.105, -2.21, 20.446], [-4.765, -4.476, 20.415], [-8.767, -2.202, 20.41], [-7.43, -4.48, 20.4], [-6.092, -6.741, 20.369], [-2.082, -4.484, 20.399], [-8.779, -6.75, 20.404], [-7.438, -9.013, 20.398], [-3.421, -6.757, 20.386], [-10.115, -9.044, 20.41], [-4.76, 0.055, 20.436], [-4.755, -9.022, 20.397], [-7.431, 0.051, 20.439], [-2.075, 0.069, 20.408]]}}], "notes_on_the_results": {"notes": ["in all of its cells the two crystals have mixed, so the interface isn't abrupt: the barrier there is that of the mixed layer found, and not of the contact's own crystal and face, and the interface energy includes the heat of that reaction, as far as this thin cell and short search let it go", "the search could add or remove atoms at the chemical potentials given, as if from a reservoir, and the interface energy includes what that gained; had the two crystals been their only source, with pure elements left over, the same cells would give 0.04 J/m², or less if those elements reacted in turn"]}, "run_times": ["structure search with the learned potential PET-MAD, 8 runs (95 to 202 atoms): 478 to 1,297 s each on 16 vCPUs (AMD EPYC, Intel Xeon).", "r²SCAN relaxation in our DFT code, 4 runs (145 to 202 atoms): 196 to 538 s each on 16 vCPUs (AMD EPYC).", "r²SCAN single point in our DFT code (200 atoms): 330 s on 60 vCPUs (AMD EPYC).", "r²SCAN single point in our DFT code, 2 runs (191 to 202 atoms): 143 to 168 s each on 60 vCPUs (Intel Xeon).", "r²SCAN single point in our DFT code (145 atoms): 233 s on 16 vCPUs (AMD EPYC)."]}